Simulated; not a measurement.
{"formula": "SrCeAs2", "space_group": "P6_3/mmc", "property": "electric field gradients and quadrupole couplings", "method": {"name": "r²SCAN+rVV10", "program": "dft", "known_error": "In our tests on 74 crystals, 83 quadrupole couplings of various elements lay typically 10% from the measured ones, and within 25% four times in five, though small ones can be far off."}, "notes": ["The gradients are for atoms at rest. Vzz is the tensor's principal value of largest size. A coupling is the size of eQVzz/h, for the isotope's tabulated quadrupole moment Q (Stone, IAEA, INDC(NDS)-0833, 2021).", "Spin–orbit coupling is left out, which can move the gradients at and beside Ce. In our tests it moved some heavy elements' by next to nothing, and Bi's in Bi₂Se₃ by over half.", "The remaining notes are on the crystal's structure and ground state.", "r²SCAN leaves the 4f electron of trivalent Ce at the Fermi level, which can make an insulator a metal. A partly filled 4f shell has several states in r²SCAN, and a calculation can end in one that is up to 0.1 eV per atom above the lowest."], "caution": "The crystal's structure or ground state is in some doubt; see the notes after the results.", "structure": {"cell": {"a": 4.291, "c": 14.221}, "sites": [["Sr", "2c", "1/3", "2/3", 0.25], ["Ce", "2a", 0, 0, 0], ["As", "4f", "1/3", "2/3", 0.6097]], "relaxed_in": "r²SCAN+rVV10", "starting_structure": "a calculated one, made by putting other elements into a structure from the Materials Project or the Crystallography Open Database and relaxing it with the learned potential PET-OMat"}, "values": {"sites": {"Sr": {"Vzz_1e21_V_per_m2": -3.31, "asymmetry": 0.0, "isotope": "87Sr", "quadrupole_coupling_size_MHz": 24.4, "highest_NQR_line_MHz": 4.07}, "Ce": {"Vzz_1e21_V_per_m2": null}, "As": {"Vzz_1e21_V_per_m2": 2.79, "asymmetry": 0.0, "Vzz_axis": "along c", "isotope": "75As", "quadrupole_coupling_size_MHz": 21.0, "highest_NQR_line_MHz": 10.5}}}, "ground_state": {"method": "r²SCAN+rVV10", "program": "dft", "energy_above_hull_meV_per_atom": 22, "magnetic_order": "none"}, "notes_on_the_results": {"notes": ["In 10²¹ V/m², Vzz comes out as +4.61 (asymmetry 0.00) at Ce. That isn't given as a value, since the f shell may be partly filled, and this calculation can't be relied on for which of its orbitals are filled.", "By Löwdin's projections, As's p orbital along the axis of Vzz holds 1.26 electrons, and the two across it 1.30 each on average. These counts move charge from anions to cations, so they compare only between sites with like neighbours, and to about 0.03 electron. In our tests an imbalance of under 0.2 electron followed the gradient poorly.", "The remaining notes are on the crystal's structure and ground state.", "The crystal lies 22 meV per atom above another structure of this formula, one from Alexandria in space group R-3m.", "At its size, the gap in r²SCAN+rVV10 is typically 20 to 40% too narrow, by our tests, and can be under half the real one.", "Its Ce comes out tetravalent, with no moment, which is doubtful in a compound without N, O, F or Cl: in our tests Ce was trivalent in all 30 such compounds that had a gap and a measured structure, though most of their formulas ask for that. So the real crystal, if it exists, may have moments on Ce, and then a narrower gap or none, whatever the method's usual error."]}, "run_times": {"this_property": ["r²SCAN+rVV10 single point with electric field gradients (8 atoms, 243 k-points): 39 s on 4 vCPUs (Intel Xeon).", "r²SCAN+rVV10 single point (8 atoms, 243 k-points): 52 s on 4 vCPUs (Intel Xeon).", "Together these used 6.1 vCPU-minutes."]}}